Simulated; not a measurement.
{"formula": "Ca2Pt2Ga", "space_group": "C2/c", "property": "relaxed structure and formation energy", "method": {"name": "r²SCAN", "program": "our DFT code", "known_error": "On alloys and other crystals with few anions or none in our tests, it missed measured formation enthalpies by 0.05 eV per atom and volumes by 1.5% on average."}, "notes": ["A learned potential took the relaxation's first steps, and DFT finished it. No distortion of lower symmetry was looked for, except any that an order of spins or orbitals brings, so the crystal may be unstable against one.", "The values with spin–orbit coupling rest on a further run, with no atom moved. All the others leave it out. In our tests on six compounds, our DFT code and VASP differed by 0.01 eV per atom on average in the coupling's effect on the formation energy.", "The hull is built from a list of measured and predicted phases of these elements, in the same method. Most of those were relaxed by a learned potential and then loosely by DFT, which in a few left the potential's cell as it was.", "In our tests the cohesive energies of 22 transition metals missed by 0.4 eV per atom on average, and a compound carries its elements' errors in proportion.", "The states at the Fermi level are averaged over about 0.1 eV.", "The formation energy is relative to fcc Ca, fcc Pt and α-Ga.", "Our list of phases has no other structure of this formula, so none was compared."], "values": {"formation_energy_eV_per_atom": -1.053, "energy_above_hull_meV_per_atom": 0, "cohesive_energy_eV_per_atom": 4.73, "band_gap_eV": 0.0, "states_at_fermi_level_per_eV_per_atom": 0.3, "unenhanced_sommerfeld_coefficient_mJ_per_K2_per_mol_of_atoms": 0.71, "density_g_per_cm3": 8.5, "volume_Å3_per_atom": 21.1, "magnetic_order": "none", "formation_energy_with_spin_orbit_eV_per_atom": -1.025, "band_gap_with_spin_orbit_eV": 0.0, "states_at_fermi_level_with_spin_orbit_per_eV_per_atom": 0.27, "dimensions_of_bonding": 3, "is_polar": false, "nearest_neighbours_Å": {"Pt–Ga": 2.53, "Ca–Pt": 3.03}, "neighbours": {"Ca": "6 Pt at 3.03 to 3.09 Å, 4 Ga at 3.31 to 3.42 Å and 5 Ca at 3.59 to 3.68 Å", "Pt": "2 Ga at 2.53 and 2.57 Å, 2 Pt at 2.70 and 2.97 Å and 6 Ca at 3.03 to 3.09 Å", "Ga": "4 Pt (2 at 2.53 and 2 at 2.57 Å) and 8 Ca at 3.31 to 3.42 Å [distorted icosahedron]"}, "lowest_mixture_of_other_formulas": [{"formula": "Ca3Pt3Ga", "space_group": "Cmcm", "share_of_atoms": 0.7, "formation_energy_eV_per_atom": -0.996, "structure_is_from": "Alexandria"}, {"formula": "CaPtGa", "space_group": "Pnma", "share_of_atoms": 0.3, "formation_energy_eV_per_atom": -0.989, "structure_is_from": "the Materials Project"}], "energy_above_that_mixture_meV_per_atom": -59}, "structure": {"cell": {"a": 9.816, "b": 5.656, "c": 7.786, "beta": 102.49}, "sites": [["Ca", "8f", 0.1499, 0.1365, 0.1496], ["Pt", "8f", 0.1303, 0.3658, 0.5031], ["Ga", "4e", 0, 0.6264, 0.25]], "relaxed_in": "r²SCAN", "before_relaxation": {"source": "a calculated one from the Materials Project", "space_group": "C2/c", "cell": {"a": 9.821, "b": 5.67, "c": 7.787, "beta": 102.41}, "sites": [["Ca", "8f", 0.1499, 0.1356, 0.1498], ["Pt", "8f", 0.13, 0.3662, 0.5029], ["Ga", "4e", 0, 0.627, 0.25]]}}, "notes_on_the_results": {"notes": ["The relaxed crystal is itself among the listed phases, one from the Materials Project, and the Materials Project or the COD lists a sample in its space group.", "No lower state came from starting with parallel spins.", "It has no gap, as the valence and conduction bands overlap, by at least 0.57 eV.", "With spin–orbit coupling it has no gap, as the valence and conduction bands overlap by at least 0.46 eV. Without it there is none, as they overlap by at least 0.57 eV. The two overlaps come from different k-points, so a change in them needn't all be the coupling's."]}, "run_times": {"relaxation_and_ground_state": ["Our DFT code, r²SCAN single point, 2 runs (10 atoms): 9 s (192 k-points, light settings) and 22 s (48 k-points, spin-polarised) on 4 vCPUs (AMD EPYC).", "Our DFT code, r²SCAN single point, 3 runs (10 atoms): from 9 s (400 k-points) to 24 s (192 k-points, spin-polarised, light settings) on 16 vCPUs, summing to 47 s.", "Our DFT code, r²SCAN relaxation (10 atoms, 192 k-points, 6 steps): 36 s on 16 vCPUs (Intel Xeon).", "Our DFT code, r²SCAN single point with band energies (10 atoms, 200 k-points, bands at 297 k-points): 12 s on 16 vCPUs (AMD EPYC).", "Our DFT code, r²SCAN single point with band energies, 2 runs (10 atoms, 200 k-points): 15 s (bands at 20 k-points) and 15 s (bands at 15 k-points) on 4 vCPUs (AMD EPYC).", "Our DFT code, r²SCAN single point with density of states (10 atoms, 90 k-points, 720-point k-mesh for the density of states): 11 s on 16 vCPUs (AMD EPYC).", "Our DFT code, r²SCAN+SOC single point with density of states (10 atoms, 90 k-points, 720-point k-mesh for the density of states): 1.8 min on 16 vCPUs (AMD EPYC).", "Our DFT code, r²SCAN+SOC single point with band energies (10 atoms, 90 k-points, bands at 11 k-points): 34 s on 16 vCPUs (AMD EPYC).", "Together these used 70 vCPU-minutes."]}}